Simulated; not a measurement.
{"formula": "ScTiZn6", "space_group": "P-6m2", "property": "relaxed structure and formation energy", "method": {"name": "r²SCAN", "program": "dft", "known_error": "On alloys and other crystals with few anions or none in our tests, it missed measured formation enthalpies by 0.05 eV per atom and volumes by 1.5% on average. Its competing phases and elements may have used any of our builds. Put on one zero, their energies agreed within 0.13 meV per atom in nine of ten, but about one magnetic run in fifty ended in another state."}, "notes": ["A learned potential took the relaxation's first steps, and DFT finished it. No distortion of lower symmetry was looked for, except any that an order of spins or orbitals brings, so the crystal may be unstable against one.", "The hull is built from a list of measured and predicted phases of these elements, in the same method. Most of those were relaxed by a learned potential and then loosely by DFT, which in a few left the potential's cell as it was.", "In our tests the cohesive energies of 22 transition metals missed by 0.4 eV per atom on average, and a compound carries its elements' errors in proportion.", "The states at the Fermi level are averaged over about 0.1 eV.", "A label such as Zn1 counts that element's sites, in the structure's order.", "The formation energy is relative to hcp Sc (ferromagnetic in r²SCAN, unlike the real metal; the moments lower that metal by about 40 meV per Sc atom), ω-Ti (lower in r²SCAN than its usual form) and hcp Zn.", "Our list of phases has no other structure of this formula, so none was compared."], "values": {"formation_energy_eV_per_atom": -0.264, "energy_above_hull_meV_per_atom": 39, "cohesive_energy_eV_per_atom": 2.46, "band_gap_eV": 0.0, "states_at_fermi_level_per_eV_per_atom": 0.37, "unenhanced_sommerfeld_coefficient_mJ_per_K2_per_mol_of_atoms": 0.88, "density_g_per_cm3": 6.63, "volume_Å3_per_atom": 15.18, "magnetic_order": "none", "dimensions_of_bonding": 3, "is_polar": false, "nearest_neighbours_Å": {"Zn–Zn": 2.68, "Ti–Zn": 2.73, "Sc–Zn": 2.76}, "neighbours": {"Sc": "12 Zn (6 at 2.76 and 6 at 2.85 Å) [anticuboctahedron]", "Ti": "12 Zn (6 at 2.73 and 6 at 2.85 Å) [anticuboctahedron]", "Zn1": "8 Zn (4 at 2.68, 2 at 2.81 and 2 at 2.89 Å), 2 Ti at 2.73 Å and 2 Sc at 2.85 Å [anticuboctahedron]", "Zn2": "8 Zn (4 at 2.68, 2 at 2.72 and 2 at 2.99 Å), 2 Sc at 2.76 Å and 2 Ti at 2.85 Å [anticuboctahedron]"}, "shortest_distances_of_other_pairs_Å": {"Sc–Ti": 3.94}, "lowest_mixture_of_other_formulas": [{"formula": "TiZn2", "space_group": "P6_3/mmc", "share_of_atoms": 0.375, "formation_energy_eV_per_atom": -0.29, "structure_is_from": "the Materials Project"}, {"formula": "ScZn3", "space_group": "Pnma", "share_of_atoms": 0.312, "formation_energy_eV_per_atom": -0.359, "structure_is_by_analogy": true}, {"formula": "Sc3Zn17", "space_group": "Im-3", "share_of_atoms": 0.312, "formation_energy_eV_per_atom": -0.263, "structure_is_from": "the Materials Project"}], "energy_above_that_mixture_meV_per_atom": 39}, "structure": {"cell": {"a": 5.704, "c": 4.309}, "sites": [["Sc", "1a", 0, 0, 0], ["Ti", "1d", "1/3", "2/3", 0.5], ["Zn", "3j", 0.5023, 0.4977, 0], ["Zn", "3k", 0.8254, 0.1746, 0.5]], "relaxed_in": "r²SCAN", "before_relaxation": {"source": "a calculated one from the Alexandria database", "space_group": "P-6m2", "cell": {"a": 5.775, "c": 4.351}, "sites": [["Sc", "1a", 0, 0, 0], ["Ti", "1d", "1/3", "2/3", 0.5], ["Zn", "3j", 0.5015, 0.4985, 0], ["Zn", "3k", 0.826, 0.174, 0.5]]}}, "notes_on_the_results": {"notes": ["No lower state came from starting with parallel or opposed spins. The first, coarse run had moments, which died in the relaxation."]}, "run_times": {"relaxation_and_ground_state": ["The learned potential PET-MAD, first guess at the structure, which DFT may not use (8 atoms): 14 s on 4 vCPUs (AMD EPYC).", "r²SCAN single point, 7 runs: from 8 s (8 atoms, 288 k-points, light settings) to 22 s (16 atoms, 144 k-points, spin-polarised, light settings) on 4 vCPUs (AMD EPYC), summing to 91 s.", "r²SCAN single point, 2 runs (16 atoms, 144 k-points, spin-polarised, light settings): 16 to 18 s each on 16 vCPUs (AMD EPYC).", "r²SCAN relaxation, 3 runs (8 atoms, 5 steps): from 12 s (441 k-points, spin-polarised) to 15 s (972 k-points) on 16 vCPUs (AMD EPYC), summing to 42 s.", "r²SCAN single point with band energies (8 atoms, 441 k-points, bands at 166 k-points): 18 s on 4 vCPUs (AMD EPYC).", "Together these used 28 vCPU-minutes."]}}